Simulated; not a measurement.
{"formula": "Ti5CrRu4", "space_group": "P4/mmm", "property": "orbital make-up of the electronic states", "method": {"name": "r²SCAN, with Löwdin's projections of the states", "program": "our DFT code", "known_error": "In our tests on 61 crystals, our DFT code and VASP agreed within 0.05 eV on a centre and 1 point on a share nine times in ten, but another choice of orbitals often changes a share by 10 to 60% of itself, and typically moves a centre by 0.1 eV, or by 0.3 for an early metal's d and 0.7 for a metal's p."}, "notes": ["Our DFT code projects the states on free atoms' orbitals, made orthogonal by Löwdin's method, and our own script averages over energy, so counts and shares are approximate.", "A shell's centre is the mean energy of the middle 80% of its filled states, over all its element's atoms, and its marks are the means around their 10% and 90% points. Its count includes its share of the bonds, so a formally empty shell has one too.", "Energies are from the Fermi level, and states are counted down to −12 eV, or −17 for Ti 3d and Cr 3d. A shell may have gaps between its marks, so its centre is a mean and needn't be a level. Weight in a distant band can pull a mark far out, and the centre too.", "Densities of states are of both spins, and are converged to about 5%, except beside narrow peaks and in dips. Those at the Fermi level are averaged over about 0.1 eV, so beside a steep edge they take in its tail.", "The rest of the states lies in shells that aren't named, such as most elements' outer s, or in no orbital, as between the atoms. Most metals' empty p shells aren't projected on, so their neighbours' counts and shares take in part of that weight.", "The remaining notes are on the crystal's structure and ground state.", "r²SCAN puts the magnetic metals Cr, Fe and Co too low in energy beside many of their compounds, so one that has been made can seem unstable, most of all where that element is among its competing phases.", "r²SCAN can give a metal moments that are too large, or that the real one lacks, and can choose the wrong order."], "values": {"filled_shells": {"Ti 3d": {"electrons_per_atom": 2.8, "centre_eV": -2.33, "lower_mark_eV": -4.2, "upper_mark_eV": -0.6}, "Cr 3d": {"electrons_per_atom": 5.1, "centre_eV": -1.61, "lower_mark_eV": -3.0, "upper_mark_eV": -0.5}, "Ru 4d": {"electrons_per_atom": 7.4, "centre_eV": -2.87, "lower_mark_eV": -4.4, "upper_mark_eV": -1.4}}, "states_at_the_fermi_level_per_eV_per_atom": 0.44, "mean_states_per_eV_per_atom_in_ranges_from_the_fermi_level": {"−1.5 to 0 eV": 0.83, "−0.3 to 0 eV": 0.51, "0 to 0.3 eV": 0.32, "0 to 1.5 eV": 0.95}, "shares_at_the_fermi_level_percent": {"Ti 3d": 47, "Cr 3d": 20, "Ru 4d": 13, "the rest": 20}, "states_at_the_fermi_level_per_eV_per_atom_of_its_element": {"Ti 3d": 0.41, "Cr 3d": 0.88, "Ru 4d": 0.14}}, "structure": {"cell": {"a": 3.061, "c": 15.4}, "sites": [["Ti", "1a", 0, 0, 0], ["Ti", "2g", 0, 0, 0.2], ["Ti", "2g", 0, 0, 0.3987], ["Cr", "1d", 0.5, 0.5, 0.5], ["Ru", "2h", 0.5, 0.5, 0.0996], ["Ru", "2h", 0.5, 0.5, 0.2988]], "relaxed_in": "r²SCAN", "starting_structure": "a calculated one from the Alexandria database"}, "ground_state": {"method": "r²SCAN", "program": "our DFT code", "energy_above_hull_meV_per_atom": 18, "magnetic_order": "ferromagnetic"}, "notes_on_the_results": {"notes": ["Within 1.5 eV of the Fermi level the density of states, per eV and atom and averaged over about 0.1 eV, is highest (2.15) at +1.25 eV. Within 1.5 eV of the Fermi level it is lowest (0.30) at +0.25 eV."]}, "run_times": {"this_property": ["Our DFT code, r²SCAN single point with density of states (10 atoms, 432 k-points, 2,205-point k-mesh for the density of states, spin-polarised): 42 s on 16 vCPUs (AMD EPYC)."]}}